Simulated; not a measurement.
{"material": "amorphous InLuO₃ on GaN", "family": "amorphous insulators on GaN and silicon carbide", "design": {"channel": "GaN", "host": "Lu", "guest": "In", "share": 0.5, "nitrogen": 0}, "what": "one periodic stack of amorphous InLuO₃ and GaN(0001), with two interfaces", "formula": "Ga120In23Lu23H18N120O78", "method": "Quenched from the melt with the learned potential PET-MAD, and partly relaxed in r²SCAN with the channel's inner planes held. The barriers use this stack's line-up, HSE06 edges for the channel, and dielectric-dependent PBE0 edges for the vibrating glass. The channel is two mirrored halves, whose backs are capped with hydrogen and face each other across a gap.", "check_against_measurements": {"summary": "Barriers for holes were compared with 18 photoemission values from three groups, mostly of simple oxides on GaN. A change of insulator within one group's values was 0.63 eV off, against 1.03 eV for predicting no change, but among the metal oxides alone it was hardly better than predicting no change. Barriers for electrons failed the same check (1.6 eV off, no better than no change), and oxynitrides, the interface's own dipole and the other properties are unchecked.", "properties": {"barrier for holes": {"bar": "missed, with an error in a change of 0.63 eV, where 0.5 was allowed and predicting no change gives 1.03", "least_change_taken_as_resolved": "0.65 eV"}}, "failed": {"barrier for electrons": "an error in a change of 1.63 eV, against a bar of 0.50 and 1.60 for predicting no change"}}, "known_limit": "Against 12 measured cases on GaN and SiC, ten of this method's conduction edges were within about 0.8 eV, as often high as low. MgO's was about 3 eV too low, and that of an oxide of Al and Ti 1.5 eV too high. So a change in the barrier for electrons between insulators was no better than predicting none.", "caveats": ["By our own rule, a cell is partly crystallised if its cations' strongest Bragg peak is over half a perfect crystal's. Glassy ones have 0.15 to 0.4 of it, and some lie between.", "The hybrid's gaps of these glasses can miss those of real films by about 2 eV either way. Silica's is 9.9 eV against a measured 8.9 (Afanas'ev and Stesmans, 2000), and MgO's barriers on GaN are 2.3 eV for holes and 0.1 for electrons, against a measured 1.2 and 2.8 (Supardan and colleagues, 2019)."], "quench_ps": 13.8, "partly_crystallised": false, "strongest_bragg_peak_of_the_cations": 0.301, "barriers_ev": {"electrons": -0.798, "holes": 1.322}, "r2scan_gap_at_one_k_point_ev": 1.682, "largest_force_left_ev_angstrom": 0.085, "structure_from_learned_potential": {"lattice_angstrom": [[9.567, 5.524, 0.0], [-9.567, 5.524, 0.0], [0.0, 0.0, 47.527]], "sites_fractional": [["Ga", 0.9988, 0.4989, 0.5901], ["Ga", 0.166, 0.8299, 0.59], ["Ga", 0.9973, 0.999, 0.5902], ["Ga", 0.1687, 0.3323, 0.5909], ["Ga", 0.3325, 0.6608, 0.59], ["Ga", 0.3311, 0.1641, 0.5896], ["Ga", 0.4983, 0.4983, 0.5909], ["Ga", 0.6662, 0.8327, 0.5915], ["Ga", 0.4971, 0.9951, 0.5885], ["Ga", 0.6654, 0.332, 0.59], ["Ga", 0.8325, 0.667, 0.5914], ["Ga", 0.8327, 0.1638, 0.59], ["N", 0.1665, 0.6641, 0.5768], ["N", 0.3315, 0.9974, 0.5761], ["N", 0.1642, 0.1648, 0.5766], ["N", 0.3335, 0.4969, 0.5764], ["N", 0.4991, 0.8285, 0.5765], ["N", 0.4988, 0.3322, 0.5769], ["N", 0.6651, 0.6651, 0.5774], ["N", 0.8315, 0.9979, 0.5766], ["N", 0.6659, 0.1648, 0.5768], ["N", 0.832, 0.4997, 0.577], ["N", 0.9997, 0.8322, 0.5773], ["N", 0.9996, 0.3314, 0.5771], ["Ga", 0.1668, 0.6664, 0.5358], ["Ga", 0.3328, 0.9996, 0.5354], ["Ga", 0.1661, 0.1666, 0.5358], ["Ga", 0.3335, 0.4995, 0.5357], ["Ga", 0.5003, 0.8322, 0.5357], ["Ga", 0.5, 0.3336, 0.5359], ["Ga", 0.6665, 0.6665, 0.5363], ["Ga", 0.8329, 0.9994, 0.5358], ["Ga", 0.667, 0.1668, 0.5357], ["Ga", 0.8333, 0.5004, 0.536], ["Ga", 0.9998, 0.833, 0.536], ["Ga", 0.0002, 0.3331, 0.536], ["N", 0.0, 0.5, 0.5222], ["N", 0.1667, 0.8333, 0.5222], ["N", 0.0, 0.0, 0.5222], ["N", 0.1667, 0.3333, 0.5222], ["N", 0.3333, 0.6667, 0.5222], ["N", 0.3333, 0.1667, 0.5222], ["N", 0.5, 0.5, 0.5222], ["N", 0.6667, 0.8333, 0.5222], ["N", 0.5, 0.0, 0.5222], ["N", 0.6667, 0.3333, 0.5222], ["N", 0.8333, 0.6667, 0.5222], ["N", 0.8333, 0.1667, 0.5222], ["Ga", 0.0, 0.5, 0.4811], ["Ga", 0.1667, 0.8333, 0.4811], ["Ga", 0.0, 0.0, 0.4811], ["Ga", 0.1667, 0.3333, 0.4811], ["Ga", 0.3333, 0.6667, 0.4811], ["Ga", 0.3333, 0.1667, 0.4811], ["Ga", 0.5, 0.5, 0.4811], ["Ga", 0.6667, 0.8333, 0.4811], ["Ga", 0.5, 0.0, 0.4811], ["Ga", 0.6667, 0.3333, 0.4811], ["Ga", 0.8333, 0.6667, 0.4811], ["Ga", 0.8333, 0.1667, 0.4811], ["N", 0.1667, 0.6667, 0.4676], ["N", 0.3333, 1.0, 0.4676], ["N", 0.1667, 0.1667, 0.4676], ["N", 0.3333, 0.5, 0.4676], ["N", 0.5, 0.8333, 0.4676], ["N", 0.5, 0.3333, 0.4676], ["N", 0.6667, 0.6667, 0.4676], ["N", 0.8333, 1.0, 0.4676], ["N", 0.6667, 0.1667, 0.4676], ["N", 0.8333, 0.5, 0.4676], ["N", 0.0, 0.8333, 0.4676], ["N", 1.0, 0.3333, 0.4676], ["Ga", 0.1667, 0.6667, 0.4264], ["Ga", 0.3333, 1.0, 0.4264], ["Ga", 0.1667, 0.1667, 0.4264], ["Ga", 0.3333, 0.5, 0.4264], ["Ga", 0.5, 0.8333, 0.4264], ["Ga", 0.5, 0.3333, 0.4264], ["Ga", 0.6667, 0.6667, 0.4264], ["Ga", 0.8333, 1.0, 0.4264], ["Ga", 0.6667, 0.1667, 0.4264], ["Ga", 0.8333, 0.5, 0.4264], ["Ga", 0.0, 0.8333, 0.4264], ["Ga", 1.0, 0.3333, 0.4264], ["N", 0.0, 0.5, 0.4129], ["N", 0.1667, 0.8333, 0.4129], ["N", 0.0, 0.0, 0.4129], ["N", 0.1667, 0.3333, 0.4129], ["N", 0.3333, 0.6667, 0.4129], ["N", 0.3333, 0.1667, 0.4129], ["N", 0.5, 0.5, 0.4129], ["N", 0.6667, 0.8333, 0.4129], ["N", 0.5, 0.0, 0.4129], ["N", 0.6667, 0.3333, 0.4129], ["N", 0.8333, 0.6667, 0.4129], ["N", 0.8333, 0.1667, 0.4129], ["Ga", 0.0, 0.5, 0.3718], ["Ga", 0.1667, 0.8333, 0.3718], ["Ga", 0.0, 0.0, 0.3718], ["Ga", 0.1667, 0.3333, 0.3718], ["Ga", 0.3333, 0.6667, 0.3718], ["Ga", 0.3333, 0.1667, 0.3718], ["Ga", 0.5, 0.5, 0.3718], ["Ga", 0.6667, 0.8333, 0.3718], ["Ga", 0.5, 0.0, 0.3718], ["Ga", 0.6667, 0.3333, 0.3718], ["Ga", 0.8333, 0.6667, 0.3718], ["Ga", 0.8333, 0.1667, 0.3718], ["N", 0.1667, 0.6667, 0.3583], ["N", 0.3333, 1.0, 0.3583], ["N", 0.1667, 0.1667, 0.3583], ["N", 0.3333, 0.5, 0.3583], ["N", 0.5, 0.8333, 0.3583], ["N", 0.5, 0.3333, 0.3583], ["N", 0.6667, 0.6667, 0.3583], ["N", 0.8333, 1.0, 0.3583], ["N", 0.6667, 0.1667, 0.3583], ["N", 0.8333, 0.5, 0.3583], ["N", 0.0, 0.8333, 0.3583], ["N", 1.0, 0.3333, 0.3583], ["H", 0.3333, 1.0, 0.3368], ["H", 0.1667, 0.1667, 0.3368], ["H", 0.3333, 0.5, 0.3368], ["H", 0.5, 0.8333, 0.3368], ["H", 0.6667, 0.6667, 0.3368], ["H", 0.6667, 0.1667, 0.3368], ["H", 0.8333, 0.5, 0.3368], ["H", 0.0, 0.8333, 0.3368], ["H", 1.0, 0.3333, 0.3368], ["Ga", 0.004, 0.5012, 0.0], ["Ga", 0.1674, 0.8336, 0.9994], ["Ga", 0.9973, 0.0019, 0.0015], ["Ga", 0.1687, 0.3349, 0.0018], ["Ga", 0.3383, 0.6745, 0.9999], ["Ga", 0.3305, 0.167, 0.999], ["Ga", 0.5009, 0.5042, 0.0005], ["Ga", 0.6677, 0.8435, 0.0002], ["Ga", 0.501, 0.0057, 0.001], ["Ga", 0.6634, 0.3377, 0.9997], ["Ga", 0.8349, 0.6684, 0.0005], ["Ga", 0.8336, 0.1703, 0.0001], ["N", 0.1689, 0.6696, 0.0136], ["N", 0.3313, 0.0019, 0.0133], ["N", 0.1669, 0.1676, 0.0142], ["N", 0.3352, 0.5054, 0.0135], ["N", 0.5005, 0.8393, 0.0143], ["N", 0.4959, 0.3348, 0.0134], ["N", 0.6685, 0.6719, 0.0131], ["N", 0.8339, 0.0061, 0.0145], ["N", 0.6685, 0.1727, 0.0135], ["N", 0.8349, 0.5009, 0.0129], ["N", 0.0014, 0.835, 0.0134], ["N", 0.0006, 0.3347, 0.0139], ["Ga", 0.1672, 0.6673, 0.0545], ["Ga", 0.3327, 0.0002, 0.0543], ["Ga", 0.1672, 0.1667, 0.0548], ["Ga", 0.3339, 0.5012, 0.0546], ["Ga", 0.5001, 0.8339, 0.0548], ["Ga", 0.4991, 0.3331, 0.0544], ["Ga", 0.667, 0.6676, 0.0543], ["Ga", 0.8333, 0.0009, 0.0549], ["Ga", 0.6673, 0.1676, 0.0545], ["Ga", 0.8337, 0.4998, 0.0543], ["Ga", 0.0007, 0.8335, 0.0545], ["Ga", 0.9997, 0.3333, 0.0547], ["N", 0.0, 0.5, 0.0681], ["N", 0.1667, 0.8333, 0.0681], ["N", 0.0, 0.0, 0.0681], ["N", 0.1667, 0.3333, 0.0681], ["N", 0.3333, 0.6667, 0.0681], ["N", 0.3333, 0.1667, 0.0681], ["N", 0.5, 0.5, 0.0681], ["N", 0.6667, 0.8333, 0.0681], ["N", 0.5, 0.0, 0.0681], ["N", 0.6667, 0.3333, 0.0681], ["N", 0.8333, 0.6667, 0.0681], ["N", 0.8333, 0.1667, 0.0681], ["Ga", 0.0, 0.5, 0.1093], ["Ga", 0.1667, 0.8333, 0.1093], ["Ga", 0.0, 0.0, 0.1093], ["Ga", 0.1667, 0.3333, 0.1093], ["Ga", 0.3333, 0.6667, 0.1093], ["Ga", 0.3333, 0.1667, 0.1093], ["Ga", 0.5, 0.5, 0.1093], ["Ga", 0.6667, 0.8333, 0.1093], ["Ga", 0.5, 0.0, 0.1093], ["Ga", 0.6667, 0.3333, 0.1093], ["Ga", 0.8333, 0.6667, 0.1093], ["Ga", 0.8333, 0.1667, 0.1093], ["N", 0.1667, 0.6667, 0.1228], ["N", 0.3333, 1.0, 0.1228], ["N", 0.1667, 0.1667, 0.1228], ["N", 0.3333, 0.5, 0.1228], ["N", 0.5, 0.8333, 0.1228], ["N", 0.5, 0.3333, 0.1228], ["N", 0.6667, 0.6667, 0.1228], ["N", 0.8333, 1.0, 0.1228], ["N", 0.6667, 0.1667, 0.1228], ["N", 0.8333, 0.5, 0.1228], ["N", 0.0, 0.8333, 0.1228], ["N", 1.0, 0.3333, 0.1228], ["Ga", 0.1667, 0.6667, 0.1639], ["Ga", 0.3333, 1.0, 0.1639], ["Ga", 0.1667, 0.1667, 0.1639], ["Ga", 0.3333, 0.5, 0.1639], ["Ga", 0.5, 0.8333, 0.1639], ["Ga", 0.5, 0.3333, 0.1639], ["Ga", 0.6667, 0.6667, 0.1639], ["Ga", 0.8333, 1.0, 0.1639], ["Ga", 0.6667, 0.1667, 0.1639], ["Ga", 0.8333, 0.5, 0.1639], ["Ga", 0.0, 0.8333, 0.1639], ["Ga", 1.0, 0.3333, 0.1639], ["N", 0.0, 0.5, 0.1774], ["N", 0.1667, 0.8333, 0.1774], ["N", 0.0, 0.0, 0.1774], ["N", 0.1667, 0.3333, 0.1774], ["N", 0.3333, 0.6667, 0.1774], ["N", 0.3333, 0.1667, 0.1774], ["N", 0.5, 0.5, 0.1774], ["N", 0.6667, 0.8333, 0.1774], ["N", 0.5, 0.0, 0.1774], ["N", 0.6667, 0.3333, 0.1774], ["N", 0.8333, 0.6667, 0.1774], ["N", 0.8333, 0.1667, 0.1774], ["Ga", 0.0, 0.5, 0.2186], ["Ga", 0.1667, 0.8333, 0.2186], ["Ga", 0.0, 0.0, 0.2186], ["Ga", 0.1667, 0.3333, 0.2186], ["Ga", 0.3333, 0.6667, 0.2186], ["Ga", 0.3333, 0.1667, 0.2186], ["Ga", 0.5, 0.5, 0.2186], ["Ga", 0.6667, 0.8333, 0.2186], ["Ga", 0.5, 0.0, 0.2186], ["Ga", 0.6667, 0.3333, 0.2186], ["Ga", 0.8333, 0.6667, 0.2186], ["Ga", 0.8333, 0.1667, 0.2186], ["N", 0.1667, 0.6667, 0.2321], ["N", 0.3333, 1.0, 0.2321], ["N", 0.1667, 0.1667, 0.2321], ["N", 0.3333, 0.5, 0.2321], ["N", 0.5, 0.8333, 0.2321], ["N", 0.5, 0.3333, 0.2321], ["N", 0.6667, 0.6667, 0.2321], ["N", 0.8333, 1.0, 0.2321], ["N", 0.6667, 0.1667, 0.2321], ["N", 0.8333, 0.5, 0.2321], ["N", 0.0, 0.8333, 0.2321], ["N", 1.0, 0.3333, 0.2321], ["H", 0.3333, 1.0, 0.2535], ["H", 0.1667, 0.1667, 0.2535], ["H", 0.3333, 0.5, 0.2535], ["H", 0.5, 0.8333, 0.2535], ["H", 0.6667, 0.6667, 0.2535], ["H", 0.6667, 0.1667, 0.2535], ["H", 0.8333, 0.5, 0.2535], ["H", 0.0, 0.8333, 0.2535], ["H", 1.0, 0.3333, 0.2535], ["O", 0.5864, 0.7379, 0.7537], ["O", 0.9914, 0.0079, 0.9631], ["O", 0.3687, 0.391, 0.8437], ["O", 0.9842, 0.1625, 0.6821], ["Lu", 0.0365, 0.4907, 0.8812], ["O", 0.6508, 0.5374, 0.8631], ["Lu", 0.6457, 0.1432, 0.6522], ["In", 0.8419, 0.5093, 0.6516], ["O", 0.0873, 0.0279, 0.7965], ["O", 0.9846, 0.795, 0.9107], ["O", 0.5012, 0.0236, 0.9626], ["O", 0.3322, 0.6508, 0.6288], ["O", 0.4903, 0.7501, 0.8599], ["O", 0.0946, 0.2343, 0.7451], ["Lu", 0.7046, 0.6429, 0.7685], ["O", 0.0328, 0.3852, 0.7995], ["In", 0.3286, 0.4978, 0.6583], ["Lu", 0.6111, 0.8303, 0.7104], ["O", 0.4968, 0.9801, 0.6269], ["O", 0.8585, 0.4532, 0.9094], ["O", 0.3505, 0.9299, 0.8494], ["O", 0.6679, 0.4807, 0.6765], ["O", 0.2026, 0.6065, 0.7437], ["In", 0.0693, 0.4023, 0.7568], ["Lu", 0.1348, 0.9873, 0.9368], ["O", 0.3963, 0.1217, 0.7979], ["O", 0.8162, 0.8888, 0.8605], ["Lu", 0.538, 0.0788, 0.8202], ["In", 0.3389, 0.8166, 0.648], ["Lu", 0.3348, 0.7294, 0.8306], ["O", 0.1439, 0.7286, 0.8122], ["O", 0.4748, 0.1354, 0.6755], ["O", 0.174, 0.3454, 0.6291], ["Lu", 0.1576, 0.9901, 0.6496], ["O", 0.8166, 0.3175, 0.6771], ["O", 0.0825, 0.1105, 0.909], ["Lu", 0.9183, 0.779, 0.7114], ["O", 0.0326, 0.5114, 0.9615], ["O", 0.4921, 0.4929, 0.6304], ["In", 0.5476, 0.4049, 0.8225], ["Lu", 0.7178, 0.3976, 0.8758], ["O", 0.8336, 0.1837, 0.9603], ["O", 0.7552, 0.5805, 0.7332], ["O", 0.9582, 0.62, 0.6926], ["O", 0.8339, 0.6664, 0.9612], ["O", 0.5527, 0.2456, 0.8482], ["O", 0.3115, 0.1609, 0.9597], ["O", 0.0949, 0.9693, 0.6922], ["In", 0.178, 0.2822, 0.8836], ["O", 0.1099, 0.9531, 0.8503], ["O", 0.2851, 0.974, 0.9073], ["O", 0.8412, 0.0403, 0.7992], ["O", 0.3217, 0.1564, 0.6279], ["Lu", 0.1721, 0.1798, 0.7074], ["O", 0.1689, 0.3375, 0.9632], ["In", 0.8276, 0.7315, 0.8794], ["O", 0.4906, 0.9107, 0.738], ["Lu", 0.9743, 0.0198, 0.8331], ["Lu", 0.203, 0.5097, 0.9393], ["O", 0.3471, 0.6911, 0.9608], ["O", 0.6599, 0.324, 0.629], ["Lu", 0.4139, 0.033, 0.7138], ["Lu", 0.6554, 0.9193, 0.8776], ["O", 0.6991, 0.1877, 0.7912], ["O", 0.1683, 0.8307, 0.9597], ["O", 0.5575, 0.0019, 0.907], ["In", 0.4486, 0.2417, 0.7614], ["O", 0.3246, 0.3237, 0.6808], ["Lu", 0.4745, 0.5634, 0.875], ["O", 0.1555, 0.476, 0.6818], ["O", 0.8302, 0.1556, 0.6295], ["O", 0.508, 0.515, 0.9609], ["O", 0.0594, 0.2312, 0.8459], ["O", 0.0597, 0.3503, 0.9081], ["O", 0.2929, 0.115, 0.7337], ["O", 0.2174, 0.5334, 0.8563], ["O", 0.9893, 0.4905, 0.6288], ["O", 0.3554, 0.4188, 0.9081], ["O", 0.2968, 0.8283, 0.6896], ["In", 0.4574, 0.0872, 0.8814], ["O", 0.6673, 0.8611, 0.9623], ["In", 0.1448, 0.6288, 0.7028], ["Lu", 0.6641, 0.1851, 0.9389], ["O", 0.4776, 0.881, 0.7979], ["In", 0.3948, 0.72, 0.7641], ["In", 0.8383, 0.9915, 0.6552], ["O", 0.876, 0.3931, 0.8467], ["In", 0.999, 0.1785, 0.9415], ["O", 0.6801, 0.0172, 0.6837], ["In", 0.6585, 0.0039, 0.7702], ["In", 0.9655, 0.0371, 0.7643], ["In", 0.6782, 0.7025, 0.9457], ["In", 0.145, 0.8279, 0.8784], ["O", 0.9592, 0.6474, 0.8635], ["O", 0.8257, 0.6639, 0.6301], ["O", 0.7623, 0.5575, 0.8061], ["Lu", 0.476, 0.3109, 0.6553], ["O", 0.1735, 0.8309, 0.6293], ["O", 0.6822, 0.8335, 0.63], ["Lu", 0.7482, 0.4121, 0.7129], ["O", 0.9971, 0.9982, 0.6293], ["O", 0.5836, 0.2282, 0.7326], ["Lu", 0.2066, 0.9491, 0.8121], ["Lu", 0.3628, 0.861, 0.9363], ["In", 0.8567, 0.2235, 0.821], ["In", 0.845, 0.1839, 0.7088], ["O", 0.5555, 0.2676, 0.9071], ["O", 0.7841, 0.8225, 0.6873], ["In", 0.2117, 0.408, 0.8214], ["O", 0.3327, 0.5879, 0.7989], ["O", 0.9002, 0.8336, 0.7536], ["Lu", 0.0076, 0.3337, 0.652], ["O", 0.6949, 0.0841, 0.85], ["O", 0.6511, 0.7154, 0.9033], ["O", 0.9041, 0.3649, 0.732], ["O", 0.7941, 0.0247, 0.7381], ["O", 0.5098, 0.4292, 0.7808], ["In", 0.9438, 0.5757, 0.8202], ["Lu", 0.656, 0.6613, 0.6558], ["In", 0.4614, 0.3354, 0.9387], ["O", 0.4915, 0.6661, 0.6816], ["O", 0.1733, 0.668, 0.9088], ["O", 0.6361, 0.332, 0.9614], ["In", 0.9734, 0.6294, 0.9372]]}, "structure_after_r2scan": {"lattice_angstrom": [[9.567, 5.524, 0.0], [-9.567, 5.524, 0.0], [0.0, 0.0, 47.527]], "sites_fractional": [["Ga", 0.9997, 0.4972, 0.5898], ["Ga", 0.1665, 0.8278, 0.5893], ["Ga", 0.9981, 0.9966, 0.5901], ["Ga", 0.1695, 0.3304, 0.5903], ["Ga", 0.3327, 0.6581, 0.5891], ["Ga", 0.3313, 0.1614, 0.5895], ["Ga", 0.4988, 0.496, 0.5906], ["Ga", 0.6667, 0.8302, 0.591], ["Ga", 0.498, 0.9934, 0.5885], ["Ga", 0.666, 0.3295, 0.5901], ["Ga", 0.8331, 0.6646, 0.5911], ["Ga", 0.8332, 0.1619, 0.5896], ["N", 0.1669, 0.6621, 0.5764], ["N", 0.3325, 0.9956, 0.576], ["N", 0.165, 0.1624, 0.5766], ["N", 0.3345, 0.4946, 0.576], ["N", 0.4998, 0.827, 0.5764], ["N", 0.4992, 0.3297, 0.5771], ["N", 0.6657, 0.6628, 0.5772], ["N", 0.8325, 0.996, 0.5766], ["N", 0.6664, 0.1628, 0.5768], ["N", 0.8324, 0.4974, 0.577], ["N", 0.9999, 0.8301, 0.5771], ["N", 0.0003, 0.3298, 0.577], ["Ga", 0.1667, 0.6661, 0.5356], ["Ga", 0.3331, 0.9996, 0.5354], ["Ga", 0.1663, 0.1663, 0.5358], ["Ga", 0.3337, 0.4992, 0.5355], ["Ga", 0.5004, 0.8323, 0.5356], ["Ga", 0.5, 0.3333, 0.5359], ["Ga", 0.6665, 0.6662, 0.5362], ["Ga", 0.8332, 0.9993, 0.5357], ["Ga", 0.6669, 0.1666, 0.5357], ["Ga", 0.8332, 0.5001, 0.536], ["Ga", 0.9997, 0.8328, 0.5359], ["Ga", 0.0003, 0.333, 0.5359], ["N", 0.0, 0.5, 0.5222], ["N", 0.1667, 0.8333, 0.5222], ["N", 0.0, 0.0, 0.5222], ["N", 0.1667, 0.3333, 0.5222], ["N", 0.3333, 0.6667, 0.5222], ["N", 0.3333, 0.1667, 0.5222], ["N", 0.5, 0.5, 0.5222], ["N", 0.6667, 0.8333, 0.5222], ["N", 0.5, 0.0, 0.5222], ["N", 0.6667, 0.3333, 0.5222], ["N", 0.8333, 0.6667, 0.5222], ["N", 0.8333, 0.1667, 0.5222], ["Ga", 0.0, 0.5, 0.4811], ["Ga", 0.1667, 0.8333, 0.4811], ["Ga", 0.0, 0.0, 0.4811], ["Ga", 0.1667, 0.3333, 0.4811], ["Ga", 0.3333, 0.6667, 0.4811], ["Ga", 0.3333, 0.1667, 0.4811], ["Ga", 0.5, 0.5, 0.4811], ["Ga", 0.6667, 0.8333, 0.4811], ["Ga", 0.5, 0.0, 0.4811], ["Ga", 0.6667, 0.3333, 0.4811], ["Ga", 0.8333, 0.6667, 0.4811], ["Ga", 0.8333, 0.1667, 0.4811], ["N", 0.1667, 0.6667, 0.4676], ["N", 0.3333, 1.0, 0.4676], ["N", 0.1667, 0.1667, 0.4676], ["N", 0.3333, 0.5, 0.4676], ["N", 0.5, 0.8333, 0.4676], ["N", 0.5, 0.3333, 0.4676], ["N", 0.6667, 0.6667, 0.4676], ["N", 0.8333, 1.0, 0.4676], ["N", 0.6667, 0.1667, 0.4676], ["N", 0.8333, 0.5, 0.4676], ["N", 0.0, 0.8333, 0.4676], ["N", 1.0, 0.3333, 0.4676], ["Ga", 0.1667, 0.6667, 0.4264], ["Ga", 0.3333, 1.0, 0.4264], ["Ga", 0.1667, 0.1667, 0.4264], ["Ga", 0.3333, 0.5, 0.4264], ["Ga", 0.5, 0.8333, 0.4264], ["Ga", 0.5, 0.3333, 0.4264], ["Ga", 0.6667, 0.6667, 0.4264], ["Ga", 0.8333, 1.0, 0.4264], ["Ga", 0.6667, 0.1667, 0.4264], ["Ga", 0.8333, 0.5, 0.4264], ["Ga", 0.0, 0.8333, 0.4264], ["Ga", 1.0, 0.3333, 0.4264], ["N", 0.0, 0.5, 0.4129], ["N", 0.1667, 0.8333, 0.4129], ["N", 0.0, 0.0, 0.4129], ["N", 0.1667, 0.3333, 0.4129], ["N", 0.3333, 0.6667, 0.4129], ["N", 0.3333, 0.1667, 0.4129], ["N", 0.5, 0.5, 0.4129], ["N", 0.6667, 0.8333, 0.4129], ["N", 0.5, 0.0, 0.4129], ["N", 0.6667, 0.3333, 0.4129], ["N", 0.8333, 0.6667, 0.4129], ["N", 0.8333, 0.1667, 0.4129], ["Ga", 0.0, 0.5, 0.3718], ["Ga", 0.1667, 0.8333, 0.3718], ["Ga", 0.0, 0.0, 0.3718], ["Ga", 0.1667, 0.3333, 0.3718], ["Ga", 0.3333, 0.6667, 0.3718], ["Ga", 0.3333, 0.1667, 0.3718], ["Ga", 0.5, 0.5, 0.3718], ["Ga", 0.6667, 0.8333, 0.3718], ["Ga", 0.5, 0.0, 0.3718], ["Ga", 0.6667, 0.3333, 0.3718], ["Ga", 0.8333, 0.6667, 0.3718], ["Ga", 0.8333, 0.1667, 0.3718], ["N", 0.1667, 0.6667, 0.3583], ["N", 0.3333, 1.0, 0.3583], ["N", 0.1667, 0.1667, 0.3583], ["N", 0.3333, 0.5, 0.3583], ["N", 0.5, 0.8333, 0.3583], ["N", 0.5, 0.3333, 0.3583], ["N", 0.6667, 0.6667, 0.3583], ["N", 0.8333, 1.0, 0.3583], ["N", 0.6667, 0.1667, 0.3583], ["N", 0.8333, 0.5, 0.3583], ["N", 0.0, 0.8333, 0.3583], ["N", 1.0, 0.3333, 0.3583], ["H", 0.3333, 1.0, 0.3368], ["H", 0.1667, 0.1667, 0.3368], ["H", 0.3333, 0.5, 0.3368], ["H", 0.5, 0.8333, 0.3368], ["H", 0.6667, 0.6667, 0.3368], ["H", 0.6667, 0.1667, 0.3368], ["H", 0.8333, 0.5, 0.3368], ["H", 0.0, 0.8333, 0.3368], ["H", 1.0, 0.3333, 0.3368], ["Ga", 0.003, 0.5027, 0.0006], ["Ga", 0.1676, 0.835, 0.9996], ["Ga", 0.9976, 0.0023, 0.0014], ["Ga", 0.1682, 0.3349, 0.0018], ["Ga", 0.3385, 0.6752, 0.0003], ["Ga", 0.3314, 0.169, 0.9992], ["Ga", 0.501, 0.5051, 0.0001], ["Ga", 0.6676, 0.8444, 0.0002], ["Ga", 0.4996, 0.0055, 0.0016], ["Ga", 0.6641, 0.3386, 0.9999], ["Ga", 0.8345, 0.6695, 0.0003], ["Ga", 0.8345, 0.1715, 0.0005], ["N", 0.1692, 0.6709, 0.0138], ["N", 0.3309, 0.0033, 0.0135], ["N", 0.1671, 0.1682, 0.0142], ["N", 0.3352, 0.5057, 0.0134], ["N", 0.5007, 0.8398, 0.0145], ["N", 0.4968, 0.3364, 0.0134], ["N", 0.6683, 0.6728, 0.013], ["N", 0.8343, 0.0067, 0.0145], ["N", 0.6686, 0.173, 0.0135], ["N", 0.8345, 0.5024, 0.0131], ["N", 0.0012, 0.8355, 0.0133], ["N", 0.001, 0.3362, 0.014], ["Ga", 0.1673, 0.6676, 0.0546], ["Ga", 0.3325, 0.0004, 0.0545], ["Ga", 0.1672, 0.1667, 0.0548], ["Ga", 0.3339, 0.5011, 0.0546], ["Ga", 0.5001, 0.8339, 0.055], ["Ga", 0.4991, 0.3334, 0.0544], ["Ga", 0.667, 0.6676, 0.0543], ["Ga", 0.8333, 0.0009, 0.055], ["Ga", 0.6673, 0.1677, 0.0546], ["Ga", 0.8335, 0.5002, 0.0544], ["Ga", 0.0005, 0.8335, 0.0545], ["Ga", 0.9998, 0.3335, 0.0548], ["N", 0.0, 0.5, 0.0681], ["N", 0.1667, 0.8333, 0.0681], ["N", 0.0, 0.0, 0.0681], ["N", 0.1667, 0.3333, 0.0681], ["N", 0.3333, 0.6667, 0.0681], ["N", 0.3333, 0.1667, 0.0681], ["N", 0.5, 0.5, 0.0681], ["N", 0.6667, 0.8333, 0.0681], ["N", 0.5, 0.0, 0.0681], ["N", 0.6667, 0.3333, 0.0681], ["N", 0.8333, 0.6667, 0.0681], ["N", 0.8333, 0.1667, 0.0681], ["Ga", 0.0, 0.5, 0.1093], ["Ga", 0.1667, 0.8333, 0.1093], ["Ga", 0.0, 0.0, 0.1093], ["Ga", 0.1667, 0.3333, 0.1093], ["Ga", 0.3333, 0.6667, 0.1093], ["Ga", 0.3333, 0.1667, 0.1093], ["Ga", 0.5, 0.5, 0.1093], ["Ga", 0.6667, 0.8333, 0.1093], ["Ga", 0.5, 0.0, 0.1093], ["Ga", 0.6667, 0.3333, 0.1093], ["Ga", 0.8333, 0.6667, 0.1093], ["Ga", 0.8333, 0.1667, 0.1093], ["N", 0.1667, 0.6667, 0.1228], ["N", 0.3333, 1.0, 0.1228], ["N", 0.1667, 0.1667, 0.1228], ["N", 0.3333, 0.5, 0.1228], ["N", 0.5, 0.8333, 0.1228], ["N", 0.5, 0.3333, 0.1228], ["N", 0.6667, 0.6667, 0.1228], ["N", 0.8333, 1.0, 0.1228], ["N", 0.6667, 0.1667, 0.1228], ["N", 0.8333, 0.5, 0.1228], ["N", 0.0, 0.8333, 0.1228], ["N", 1.0, 0.3333, 0.1228], ["Ga", 0.1667, 0.6667, 0.1639], ["Ga", 0.3333, 1.0, 0.1639], ["Ga", 0.1667, 0.1667, 0.1639], ["Ga", 0.3333, 0.5, 0.1639], ["Ga", 0.5, 0.8333, 0.1639], ["Ga", 0.5, 0.3333, 0.1639], ["Ga", 0.6667, 0.6667, 0.1639], ["Ga", 0.8333, 1.0, 0.1639], ["Ga", 0.6667, 0.1667, 0.1639], ["Ga", 0.8333, 0.5, 0.1639], ["Ga", 0.0, 0.8333, 0.1639], ["Ga", 1.0, 0.3333, 0.1639], ["N", 0.0, 0.5, 0.1774], ["N", 0.1667, 0.8333, 0.1774], ["N", 0.0, 0.0, 0.1774], ["N", 0.1667, 0.3333, 0.1774], ["N", 0.3333, 0.6667, 0.1774], ["N", 0.3333, 0.1667, 0.1774], ["N", 0.5, 0.5, 0.1774], ["N", 0.6667, 0.8333, 0.1774], ["N", 0.5, 0.0, 0.1774], ["N", 0.6667, 0.3333, 0.1774], ["N", 0.8333, 0.6667, 0.1774], ["N", 0.8333, 0.1667, 0.1774], ["Ga", 0.0, 0.5, 0.2186], ["Ga", 0.1667, 0.8333, 0.2186], ["Ga", 0.0, 0.0, 0.2186], ["Ga", 0.1667, 0.3333, 0.2186], ["Ga", 0.3333, 0.6667, 0.2186], ["Ga", 0.3333, 0.1667, 0.2186], ["Ga", 0.5, 0.5, 0.2186], ["Ga", 0.6667, 0.8333, 0.2186], ["Ga", 0.5, 0.0, 0.2186], ["Ga", 0.6667, 0.3333, 0.2186], ["Ga", 0.8333, 0.6667, 0.2186], ["Ga", 0.8333, 0.1667, 0.2186], ["N", 0.1667, 0.6667, 0.2321], ["N", 0.3333, 1.0, 0.2321], ["N", 0.1667, 0.1667, 0.2321], ["N", 0.3333, 0.5, 0.2321], ["N", 0.5, 0.8333, 0.2321], ["N", 0.5, 0.3333, 0.2321], ["N", 0.6667, 0.6667, 0.2321], ["N", 0.8333, 1.0, 0.2321], ["N", 0.6667, 0.1667, 0.2321], ["N", 0.8333, 0.5, 0.2321], ["N", 0.0, 0.8333, 0.2321], ["N", 1.0, 0.3333, 0.2321], ["H", 0.3333, 1.0, 0.2535], ["H", 0.1667, 0.1667, 0.2535], ["H", 0.3333, 0.5, 0.2535], ["H", 0.5, 0.8333, 0.2535], ["H", 0.6667, 0.6667, 0.2535], ["H", 0.6667, 0.1667, 0.2535], ["H", 0.8333, 0.5, 0.2535], ["H", 0.0, 0.8333, 0.2535], ["H", 1.0, 0.3333, 0.2535], ["O", 0.5708, 0.7134, 0.7487], ["O", 0.9948, 0.0087, 0.963], ["O", 0.3901, 0.412, 0.8412], ["O", 0.9903, 0.1553, 0.6811], ["Lu", 0.0526, 0.5081, 0.8805], ["O", 0.6644, 0.5434, 0.864], ["Lu", 0.648, 0.1397, 0.653], ["In", 0.8434, 0.5048, 0.6515], ["O", 0.0782, 0.0116, 0.7949], ["O", 0.9972, 0.8064, 0.9101], ["O", 0.4959, 0.0182, 0.9633], ["O", 0.3303, 0.6436, 0.6279], ["O", 0.5116, 0.7606, 0.8572], ["O", 0.0741, 0.227, 0.7429], ["Lu", 0.7041, 0.6453, 0.7669], ["O", 0.0442, 0.3966, 0.7996], ["In", 0.3298, 0.4947, 0.6577], ["Lu", 0.611, 0.8276, 0.7096], ["O", 0.4989, 0.9793, 0.6271], ["O", 0.8747, 0.48, 0.9075], ["O", 0.3642, 0.934, 0.8496], ["O", 0.6679, 0.4752, 0.6768], ["O", 0.2053, 0.608, 0.7428], ["In", 0.0721, 0.4069, 0.7569], ["Lu", 0.1438, 0.9952, 0.9369], ["O", 0.4086, 0.132, 0.7976], ["O", 0.8358, 0.8993, 0.861], ["Lu", 0.5497, 0.0855, 0.8207], ["In", 0.341, 0.8101, 0.6469], ["Lu", 0.3495, 0.7417, 0.8294], ["O", 0.1548, 0.737, 0.8108], ["O", 0.479, 0.1363, 0.6768], ["O", 0.176, 0.3409, 0.6286], ["Lu", 0.1598, 0.9835, 0.6495], ["O", 0.8222, 0.3155, 0.6773], ["O", 0.0804, 0.1105, 0.909], ["Lu", 0.9235, 0.7783, 0.7113], ["O", 0.0276, 0.5133, 0.962], ["O", 0.4938, 0.4888, 0.6302], ["In", 0.5609, 0.4114, 0.8215], ["Lu", 0.7243, 0.3974, 0.8758], ["O", 0.8352, 0.1837, 0.9606], ["O", 0.7696, 0.5782, 0.7339], ["O", 0.9565, 0.6138, 0.6919], ["O", 0.8334, 0.6674, 0.961], ["O", 0.5555, 0.2512, 0.848], ["O", 0.3171, 0.1661, 0.9598], ["O", 0.1175, 0.9687, 0.6939], ["In", 0.1866, 0.2844, 0.8847], ["O", 0.1462, 0.9871, 0.8496], ["O", 0.297, 0.9841, 0.9075], ["O", 0.8645, 0.0654, 0.8036], ["O", 0.3236, 0.1502, 0.628], ["Lu", 0.1722, 0.1814, 0.7073], ["O", 0.1658, 0.3361, 0.9632], ["In", 0.8374, 0.7347, 0.8796], ["O", 0.4739, 0.9064, 0.7338], ["Lu", 0.9933, 0.035, 0.8339], ["Lu", 0.1941, 0.5106, 0.9407], ["O", 0.3473, 0.6902, 0.9612], ["O", 0.6616, 0.32, 0.6292], ["Lu", 0.381, 0.0174, 0.7115], ["Lu", 0.6698, 0.9247, 0.8776], ["O", 0.71, 0.2139, 0.7928], ["O", 0.1688, 0.833, 0.9598], ["O", 0.5612, 0.9939, 0.908], ["In", 0.4512, 0.2487, 0.7613], ["O", 0.3273, 0.323, 0.6808], ["Lu", 0.4854, 0.57, 0.874], ["O", 0.1562, 0.4681, 0.682], ["O", 0.8313, 0.1527, 0.629], ["O", 0.5107, 0.5149, 0.9606], ["O", 0.0796, 0.248, 0.8467], ["O", 0.0695, 0.3598, 0.9071], ["O", 0.2959, 0.128, 0.7345], ["O", 0.2336, 0.5523, 0.8557], ["O", 0.9908, 0.4863, 0.6285], ["O", 0.373, 0.4111, 0.9061], ["O", 0.2843, 0.8213, 0.6872], ["In", 0.4717, 0.0882, 0.8814], ["O", 0.6681, 0.8624, 0.9623], ["In", 0.142, 0.6212, 0.702], ["Lu", 0.6595, 0.1731, 0.9402], ["O", 0.4772, 0.9003, 0.7942], ["In", 0.4022, 0.7295, 0.7629], ["In", 0.8381, 0.9868, 0.6543], ["O", 0.8881, 0.4077, 0.8465], ["In", 0.9974, 0.1767, 0.9412], ["O", 0.6935, 0.0177, 0.6829], ["In", 0.6287, 0.0667, 0.7605], ["In", 0.9444, 0.0364, 0.766], ["In", 0.6779, 0.7038, 0.9453], ["In", 0.1588, 0.8483, 0.8772], ["O", 0.9825, 0.6711, 0.8613], ["O", 0.8259, 0.6585, 0.6298], ["O", 0.7696, 0.5687, 0.8059], ["Lu", 0.477, 0.3075, 0.6552], ["O", 0.1759, 0.8271, 0.6284], ["O", 0.6829, 0.828, 0.6294], ["Lu", 0.7492, 0.406, 0.7129], ["O", 0.9988, 0.9917, 0.6293], ["O", 0.5838, 0.2061, 0.7355], ["Lu", 0.217, 0.957, 0.8102], ["Lu", 0.3632, 0.8573, 0.9357], ["In", 0.8675, 0.237, 0.8218], ["In", 0.8603, 0.1842, 0.7088], ["O", 0.5711, 0.2646, 0.9076], ["O", 0.7889, 0.8191, 0.687], ["In", 0.225, 0.4226, 0.8213], ["O", 0.3461, 0.6004, 0.7979], ["O", 0.8872, 0.8406, 0.751], ["Lu", 0.0095, 0.3295, 0.6513], ["O", 0.7024, 0.1003, 0.8528], ["O", 0.6593, 0.7242, 0.9028], ["O", 0.9034, 0.3627, 0.7324], ["O", 0.7742, 0.0304, 0.7403], ["O", 0.5174, 0.4353, 0.7799], ["In", 0.9538, 0.5881, 0.8194], ["Lu", 0.6584, 0.6576, 0.6555], ["In", 0.4719, 0.3369, 0.9382], ["O", 0.4922, 0.6692, 0.6797], ["O", 0.1857, 0.6756, 0.9099], ["O", 0.6397, 0.3294, 0.9616], ["In", 0.9809, 0.6417, 0.9373]]}, "definitions": "The barrier for holes is the channel's valence edge less the insulator's, and that for electrons is the insulator's conduction edge less the channel's. By our own rule, the glass's valence edge passes over one filled level for every 20 anions, which in oxides usually puts it 0.2 to 0.7 eV under the highest, and with nitrogen can put it further. Its conduction edge passes over up to as many empty levels that are spread over fewer than ten atoms.", "run_times": ["r²SCAN and HSE06 on the channel's crystal (4 atoms): 11 s on 16 vCPUs (Intel Xeon).", "melt, quench and vibrations of the glass with PET-MAD, 6 runs (110 atoms): 2,014 to 2,132 s each on 4 vCPUs (AMD EPYC).", "r²SCAN relaxation of the glass in the DFT code, 6 runs (110 atoms): 348 to 1,799 s each on 16 vCPUs (Intel Xeon).", "levels of the glass in the DFT code, once with HSE06 and twice with dielectric-dependent PBE0, 6 runs (110 atoms): 777 to 2,196 s each on 16 vCPUs (Intel Xeon).", "melt and quench of the insulator on the channel with PET-MAD, 10 runs (292 atoms): 897 to 1,682 s each on 16 vCPUs (AMD EPYC, Intel Xeon).", "r²SCAN relaxation of the stack in the DFT code, 10 runs (382 atoms): 546 to 1,204 s each on 16 vCPUs (Intel Xeon)."]}